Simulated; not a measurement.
{"formula": "Ba3Sb2O8", "space_group": "R-3m", "property": "large polarons", "method": {"name": "r²SCAN, by Fröhlich's model and Feynman's solution of it, from the band masses, the Born charges and the vibrations at Γ", "program": "dft", "known_error": "In our tests on six simple semiconductors and halides, the electrons' coupling lay within 20% of the value that follows from measurements in five (listed by Devreese, arXiv:cond-mat/0004497) and was half of it in CuCl (whose measured phonon we took from memory), and holes, edges of d or f bands and compounds of Pb, Bi or Po weren't tested."}, "notes": ["The values leave out spin–orbit coupling.", "The remaining notes are on the crystal's structure and ground state.", "The gap in r²SCAN is typically 20 to 30% too narrow, by our tests."], "structure": {"cell": {"a": 6.07, "c": 21.451}, "sites": [["Ba", "3a", 0, 0, 0], ["Ba", "6c", 0, 0, 0.2004], ["Sb", "6c", 0, 0, 0.4059], ["O", "6c", 0, 0, 0.3186], ["O", "18h", 0.1646, 0.8354, 0.1017]], "relaxed_in": "r²SCAN", "starting_structure": "a calculated one, made by putting other elements into a structure from the Materials Project or the Crystallography Open Database and relaxing it with the learned potential PET-OMat"}, "values": {"electron_frohlich_coupling": null, "electron_polaron_binding_meV": null, "electron_polaron_mass_m_e": null, "hole_frohlich_coupling": null, "hole_polaron_binding_meV": null, "hole_polaron_mass_m_e": null, "mean_longitudinal_polar_phonon_meV": null}, "ground_state": {"method": "r²SCAN", "program": "dft", "energy_above_hull_meV_per_atom": 60, "magnetic_order": "none"}, "notes_on_the_results": {"notes": ["A vibration at Γ is imaginary, at 46i cm⁻¹, so the crystal would distort. That vibration's kinetic energy is 100% O. The model can't be solved with that vibration. ε∞, which doesn't depend on the vibrations, is 3.48."]}, "run_times": {"this_property": ["r²SCAN DFPT Γ-point phonons, permittivity and Born charges with their ground state (13 atoms, 50 k-points, further k-points of its own for the field's response): 25 s on 16 vCPUs (Intel Xeon).", "r²SCAN single point with band energies, 4 runs (13 atoms, 50 k-points): from 7 s (bands at 12 k-points) to 14 s (bands at 56 k-points) on 4 vCPUs (Intel Xeon), summing to 44 s.", "Together these used 9.6 vCPU-minutes."]}}